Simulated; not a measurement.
{"formula": "Ba2Zn3InAl4", "space_group": "P-4m2", "property": "electric field gradients and quadrupole couplings", "method": {"name": "r²SCAN", "program": "dft", "known_error": "In our tests on 74 crystals, 83 quadrupole couplings of various elements lay typically 10% from the measured ones, and within 25% four times in five, though small ones can be far off."}, "notes": ["The gradients are for atoms at rest. Vzz is the tensor's principal value of largest size. A coupling is the size of eQVzz/h, for the isotope's tabulated quadrupole moment Q (Stone, IAEA, INDC(NDS)-0833, 2021). A site's number counts its element's sites in the structure's order.", "Spin–orbit coupling is left out, which can move the gradients at and beside In. In our tests it moved some heavy elements' by next to nothing, and Bi's in Bi₂Se₃ by over half."], "caution": "Some of these results are doubtful; see the notes after them.", "structure": {"cell": {"a": 4.531, "c": 11.356}, "sites": [["Ba", "2g", 0, 0.5, 0.2547], ["Zn", "1a", 0, 0, 0], ["Zn", "2g", 0, 0.5, 0.6258], ["In", "1b", 0.5, 0.5, 0], ["Al", "1c", 0.5, 0.5, 0.5], ["Al", "1d", 0, 0, 0.5], ["Al", "2g", 0, 0.5, 0.8607]], "relaxed_in": "r²SCAN", "starting_structure": "a calculated one from the Alexandria database"}, "values": {"sites": {"Ba": {"Vzz_1e21_V_per_m2": 4.23, "asymmetry": 0.44, "isotope": "137Ba", "quadrupole_coupling_size_MHz": 24.2, "highest_NQR_line_MHz": 12.5}, "Zn1": {"Vzz_1e21_V_per_m2": -3.72, "asymmetry": 0.0, "isotope": "67Zn", "quadrupole_coupling_size_MHz": 11.0, "highest_NQR_line_MHz": 3.29}, "Zn2": {"Vzz_1e21_V_per_m2": -0.25, "asymmetry": 0.23, "isotope": "67Zn", "quadrupole_coupling_size_MHz": 0.734, "highest_NQR_line_MHz": 0.218}, "In": {"Vzz_1e21_V_per_m2": -10.2, "asymmetry": 0.0, "isotope": "115In", "quadrupole_coupling_size_MHz": 191, "highest_NQR_line_MHz": 31.9}, "Al1": {"Vzz_1e21_V_per_m2": -1.85, "asymmetry": 0.0, "Vzz_axis": "along c", "isotope": "27Al", "quadrupole_coupling_size_MHz": 6.57, "highest_NQR_line_MHz": 1.97}, "Al2": {"Vzz_1e21_V_per_m2": -1.63, "asymmetry": 0.0, "Vzz_axis": "along c", "isotope": "27Al", "quadrupole_coupling_size_MHz": 5.79, "highest_NQR_line_MHz": 1.74}, "Al3": {"Vzz_1e21_V_per_m2": 0.37, "asymmetry": 0.68, "Vzz_axis": "at right angles to c", "isotope": "27Al", "quadrupole_coupling_size_MHz": 1.31, "highest_NQR_line_MHz": 0.366}}}, "ground_state": {"method": "r²SCAN", "program": "dft", "energy_above_hull_meV_per_atom": 46, "magnetic_order": "none"}, "notes_on_the_results": {"notes": ["At Al3, a coarser mesh of k-points changes the gradient by 7%.", "By Löwdin's projections, Al1's p orbital along the axis of Vzz holds 0.95 electrons, and the two across it 0.78 each on average; Al2's p orbital along the axis of Vzz holds 0.94 electrons, and the two across it 0.78 each on average; Al3's p orbital along the axis of Vzz holds 0.87 electrons, and the two across it 0.79 each on average. These counts move charge from anions to cations, so they compare only between sites with like neighbours, and to about 0.03 electron. In our tests an imbalance of under 0.2 electron followed the gradient poorly.", "At Ba, Zn1, Zn2 and In, a coarser mesh of k-points may change the gradient by up to a quarter, or by 0.04 × 10²¹ V/m² where it is small."]}, "run_times": {"this_property": ["r²SCAN single point with electric field gradients (10 atoms, 1,620 k-points): 22 s on 16 vCPUs (AMD EPYC).", "r²SCAN single point with electric field gradients (10 atoms, 784 k-points): 38 s on 4 vCPUs (AMD EPYC).", "r²SCAN single point (10 atoms, 384 k-points): 33 s on 4 vCPUs (AMD EPYC).", "Together these used 11 vCPU-minutes."]}}